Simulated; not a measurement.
{"formula": "SnO", "space_group": "P4/nmm", "property": "relaxed structure and ground state", "method": {"name": "MS2", "program": "VASP 6.6.1", "in_general": "The crystal is relaxed with density functional theory in VASP, a plane-wave PAW code, using MS2, a meta-GGA functional, with spin. DFT starts from a learned potential's guess (PET-MAD or PET-OMat) where that lies near the starting structure, and from the starting structure too where the guess goes far. A few collinear magnetic orders are tried wherever a moment survives, and the relaxation keeps the starting symmetry unless such an order lowers it. All this is at 0 K, for perfectly ordered crystals, without zero-point energy, spin–orbit coupling, a Hubbard U or long-range dispersion forces. VASP gives the energies, forces and stresses, and our own optimiser moves the atoms and the cell, with the stress corrected for the finite cutoff. In our tests, runs on one structure settled in states up to 0.17 eV per atom apart, and volumes were up to 8% too small."}, "values": {"volume_Å3_per_atom": 17.04, "density_g_per_cm3": 6.56, "formation_energy_eV_per_atom": -1.286, "band_gap_eV": 0.0, "magnetic_order": "none"}, "structure": {"origin_choice": 2, "cell": {"a": 3.792, "c": 4.739}, "sites": [["Sn", "2c", 0.25, 0.25, 0.2442], ["O", "2a", 0.75, 0.25, 0]], "relaxed_in": "MS2", "starting_structure": "a measured one from the Crystallography Open Database", "before_relaxation": {"space_group": "P4/nmm", "origin_choice": 2, "cell": {"a": 3.799, "c": 4.841}, "sites": [["Sn", "2c", 0.25, 0.25, 0.2369], ["O", "2a", 0.75, 0.25, 0]]}}, "measured": ["Measured at an unlisted temperature: a = 3.799 Å and c = 4.841 Å (Izumi, Journal of Solid State Chemistry, 1981; COD 1100021). The relaxed volume is 2.5% smaller. In the measured cell, the relaxed fractional coordinates put every atom within 0.04 Å of its measured place."], "notes_on_the_results": {"notes": ["Relaxed SnO: space group P4/nmm, 4 atoms in the primitive cell, 17.04 Å³ per atom, 6.56 g/cm³", "Neighbours: Sn has 4 O at 2.22 Å [SnO₄, all to one side, with angles of 74 and 117°]. O has 4 Sn at 2.22 Å. The shortest Sn–Sn distance is 3.54 Å.", "The strongest bonds, judged by their lengths, form layers, and the shortest contact between those is Sn–Sn at 3.61 Å.", "Formation energy: −1.286 eV per atom, from white Sn (space group I4_1/amd; MS2 puts this form 43 meV per atom lower than grey Sn) and O₂ molecules.", "Magnetism: no moments survive from a start with parallel spins.", "Band gap (MS2): none, as the valence and conduction bands overlap, by at least 0.35 eV. The density of states at the Fermi level, averaged over about 0.1 eV, is 0.07 per eV per atom."]}, "run_times": {"this_calculation": ["VASP, MS2 single point (4 atoms, 64 k-points, spin-polarised, light settings): 95 s on 4 vCPUs (AMD EPYC).", "The learned potential PET-OMat, finite-difference Hessian to precondition DFT's relaxation, 4 runs (4 atoms): 6 to 20 s each on 4 vCPUs (AMD EPYC), summing to 54 s.", "VASP, MS2 relaxation, 3 runs (4 atoms): from 2.6 min (150 k-points, 3 steps) to 4.7 min (288 k-points, 4 steps) on 4 vCPUs (AMD EPYC), summing to 12 min.", "VASP, MS2 relaxation (4 atoms, 1,568 k-points, 3 steps): 3.1 min on 16 vCPUs (AMD EPYC).", "VASP, MS2 single point with band energies (4 atoms, 640 k-points, bands at 650 k-points): 11 min on 4 vCPUs (AMD EPYC).", "Together these used 2.5 vCPU-hours."]}}